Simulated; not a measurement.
{"formula": "RbNaCd3S4", "space_group": "Cm", "property": "effective masses", "method": {"name": "r²SCAN+rVV10 without spin–orbit coupling or phonons, as the bare bands' conductivity masses, averaged over each edge's carriers at 300 K", "program": "The DFT code and BoltzTraP2 26.3.1", "known_error": "In our tests against HSE06 with spin–orbit coupling, r²SCAN's mean masses were 8% off for the electrons of 12 semiconductors and 13% off for the holes of nine, which were mostly too light."}, "notes": ["A carrier's mass is the harmonic mean over directions.", "The distance to the next band is the least at one k-point, among the states within 0.1 eV of the edge.", "Values are capped at 50 mₑ. A heavier mass is only rough, and the interpolation's noise can make it far too light.", "The remaining notes are on the crystal's structure and ground state.", "The gap in r²SCAN+rVV10 is typically 20 to 30% too narrow, by our tests."], "values": {"electron_mass_mₑ": 0.25, "electron_masses_by_direction_mₑ": {"at 22° from the normal to the ab plane": 0.22, "along b": 0.24, "at 3° from [10−1]": 0.29}, "electron_density_of_states_mass_mₑ": 0.24, "effective_density_of_conduction_states_at_300_K_per_cm3": 3e+18, "conduction_bottom_at": "Γ", "distance_to_the_next_conduction_band_eV": 1.7, "hole_mass_mₑ": 1.7, "hole_masses_by_direction_mₑ": {"along b": 0.58, "at 3° from a": 31, "at 3° from the normal to the ab plane": "over 50"}, "hole_density_of_states_mass_mₑ": 5.3, "effective_density_of_valence_states_at_300_K_per_cm3": 3.1e+20, "valence_top_at": "Γ", "distance_to_the_next_valence_band_eV": 0.23}, "structure": {"cell": {"a": 15.015, "b": 4.164, "c": 10.687, "beta": 134.85}, "sites": [["Rb", "2a", 0, 0, 0], ["Na", "2a", 0.1677, 0, 0.8038], ["Cd", "2a", 0.3771, 0, 0.5653], ["Cd", "2a", 0.6371, 0, 0.4484], ["Cd", "2a", 0.8162, 0, 0.1709], ["S", "2a", 0.239, 0, 0.6342], ["S", "2a", 0.4123, 0, 0.1661], ["S", "2a", 0.5914, 0, 0.8627], ["S", "2a", 0.7804, 0, 0.3698]], "relaxed_in": "r²SCAN+rVV10", "starting_structure": "a calculated one, made by putting other elements into a structure from the Materials Project or the Crystallography Open Database and relaxing it with the learned potential PET-OMat"}, "ground_state": {"method": "r²SCAN+rVV10", "program": "dft", "energy_above_hull_meV_per_atom": 32, "magnetic_order": "none"}, "notes_on_the_results": {"notes": ["Holes, whose edge lies at Γ: 0.58 mₑ along b, 31.2 at 3° from a and 230 at 3° from the normal to the ab plane, with a harmonic mean of 1.70. Their density-of-states mass, with all bands and valleys, is 5.30 mₑ. At the edge's own wavevector, the next band lies 0.31 eV lower. Among the states within 0.1 eV of the edge, that vertical distance falls to about 0.23 eV."]}, "run_times": {"this_property": ["r²SCAN+rVV10 single point with band energies, 5 runs (9 atoms, 48 k-points): from 6 s (bands at 85 k-points) to 30 s (bands at 252 k-points) on 16 vCPUs, summing to 1.7 min.", "BoltzTraP2, band interpolation and Boltzmann transport (9 atoms, 4 bands, 512 irreducible k-points): 6 s on 4 vCPUs (AMD EPYC).", "Together these used 28 vCPU-minutes."]}}